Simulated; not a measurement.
{"formula": "Pr4B4O11F2", "space_group": "C2/c", "property": "elastic stiffness", "method": {"name": "r²SCAN, from the stresses under strains of about 1% with the atoms relaxed, at 0 K", "program": "our DFT code", "known_error": "In our tests of r²SCAN on semiconductors and insulators without moments, the bulk modulus was typically 6% from the measured one (167 crystals), and the shear modulus 4%, mostly too high (57)."}, "notes": ["The constants are the independent ones, in Voigt's notation, with x along a and y in the plane of a and b.", "The first three moduli are a polycrystal's, as Hill's means of Reuss's and Voigt's bounds, and they give the sound speeds and the Debye temperature. The hydrostatic bulk modulus is a single crystal's, in the limit of zero pressure. The minimum conductivity is Cahill's estimate of what vibrations alone would carry in the same solid fully disordered, at high temperature, and isn't the crystal's.", "An elastically stable crystal can still have unstable vibrations.", "With 4f held in the core, any softening from those electrons' order or their response to a strain is left out. In our tests on 19 such crystals of trivalent lanthanides, eight of them elements, the bulk modulus was typically 4% from the measured one.", "The remaining notes are on the crystal's structure and ground state.", "Pr is calculated as trivalent, with its 4f electrons held in the core, so their moment and levels are left out. Its PAW file is pslibrary's, regenerated with an added f projector that was set by agreement with VASP.", "Pr's filled 4f level can really lie above the anions' bands, and narrow the gap greatly.", "The gap in r²SCAN is usually too narrow, unless a real 4f level lies inside it."], "values": {"bulk_modulus_GPa": 149, "shear_modulus_GPa": 71.4, "young_modulus_GPa": 185, "poisson_ratio": 0.29, "elastically_stable": true, "elastic_constants_GPa": {"C11": 254, "C12": 92.9, "C13": 83.4, "C22": 252, "C23": 116, "C33": 253, "C44": 73.2, "C55": 63.8, "C66": 68.9, "C15": -14.4, "C25": -5.0, "C35": -5.0, "C46": -11.4}, "density_g_per_cm3": 5.84, "hydrostatic_bulk_modulus_GPa": 148, "bulk_modulus_bounds_GPa": [148, 149], "shear_modulus_bounds_GPa": [70.4, 72.3], "universal_anisotropy_index": 0.14, "bulk_over_shear_modulus": 2.08, "young_moduli_along_x_y_z_GPa": [209, 186, 192], "linear_compressibilities_along_x_y_z_per_TPa": [2.51, 2.04, 2.21], "longitudinal_sound_speed_km_per_s": 6.46, "transverse_sound_speed_km_per_s": 3.49, "mean_sound_speed_km_per_s": 3.9, "debye_temperature_K": 520, "minimum_lattice_thermal_conductivity_W_per_m_K": 1.5}, "structure": {"cell": {"a": 14.004, "b": 4.737, "c": 14.065, "beta": 91.03}, "sites": [["Pr", "8f", 0.058, 0.0269, 0.3708], ["Pr", "8f", 0.2214, 0.0237, 0.128], ["B", "8f", 0.0922, 0.4831, 0.2153], ["B", "8f", 0.0942, 0.4496, 0.528], ["O", "4e", 0, 0.3618, 0.25], ["O", "8f", 0.0806, 0.1648, 0.5376], ["O", "8f", 0.0875, 0.3786, 0.1079], ["O", "8f", 0.0999, 0.2213, 0.7255], ["O", "8f", 0.1121, 0.444, 0.9399], ["O", "8f", 0.1698, 0.3206, 0.2575], ["F", "8f", 0.23, 0.0217, 0.4246]], "relaxed_in": "r²SCAN", "starting_structure": "a calculated one from the Materials Project"}, "ground_state": {"method": "r²SCAN", "program": "our DFT code", "energy_above_hull_meV_per_atom": 1, "magnetic_order_without_4f_moments": "none"}, "run_times": {"this_property": ["Our DFT code, r²SCAN relaxation in a fixed cell for the elastic constants, 9 runs (42 atoms, 48 k-points): from 17 s (3 steps) to 80 s (6 steps) on 16 vCPUs, summing to 7.9 min."]}}